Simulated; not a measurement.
{"formula": "Nb2Fe5SiB2", "space_group": "P4/mbm", "property": "relaxed structure and formation energy", "method": {"name": "r²SCAN", "program": "dft", "known_error": "On alloys and other crystals with few anions or none in our tests, it missed measured formation enthalpies by 0.05 eV per atom and volumes by 1.5% on average. Its competing phases and elements may have used any of our builds. Put on one zero, their energies agreed within 0.13 meV per atom in nine of ten, but about one magnetic run in fifty ended in another state."}, "notes": ["A learned potential took the relaxation's first steps, and DFT finished it. No distortion of lower symmetry was looked for, except any that an order of spins or orbitals brings, so the crystal may be unstable against one.", "The hull is built from a list of measured and predicted phases of these elements, in the same method. Most of those were relaxed by a learned potential and then loosely by DFT, which in a few left the potential's cell as it was.", "In our tests the cohesive energies of 22 transition metals missed by 0.4 eV per atom on average, and a compound carries its elements' errors in proportion.", "The states at the Fermi level are averaged over about 0.1 eV.", "A label such as Fe1 counts that element's sites, in the structure's order.", "Our list of phases has no other structure of this formula, so none was compared.", "r²SCAN puts the magnetic metals Cr, Fe and Co too low in energy beside many of their compounds, so one that has been made can seem unstable, most of all where that element is among its competing phases. In our tests, the formation energies of CoSb, Co₂P, Zr₂Co, HfCo₂, FeGe, FeSi and Cr₃Si lay about 0.1 to 0.2 eV per atom above measured ones, but those of Pt's alloys with Cr or Fe (CrPt₃, FePt, FePt₃ and Fe₃Pt) lay about as far below."], "values": {"formation_energy_eV_per_atom": -0.302, "energy_above_hull_meV_per_atom": 133, "cohesive_energy_eV_per_atom": 5.63, "band_gap_eV": 0.0, "states_at_fermi_level_per_eV_per_atom": 0.3, "unenhanced_sommerfeld_coefficient_mJ_per_K2_per_mol_of_atoms": 0.72, "density_g_per_cm3": 8.13, "volume_Å3_per_atom": 10.51, "magnetic_order": "none", "dimensions_of_bonding": 3, "is_polar": false, "nearest_neighbours_Å": {"Fe–B": 2.05, "Fe–Si": 2.4, "Nb–B": 2.45}, "neighbours": {"Nb": "3 B (1 at 2.45 and 2 at 2.61 Å), 10 Fe (2 at 2.57, 4 at 2.64 and 4 at 2.70 Å) and 2 Nb at 2.84 Å", "Fe1": "4 B at 2.06 Å, 6 Fe (4 at 2.52 and 2 at 2.84 Å) and 4 Nb at 2.57 Å", "Fe2": "2 B at 2.05 Å (88° apart), 2 Si at 2.40 Å, 6 Fe at 2.52 to 2.84 Å and 4 Nb (2 at 2.64 and 2 at 2.70 Å)", "Si": "8 Fe at 2.40 Å [cube]", "B": "6 Fe (4 at 2.05 and 2 at 2.06 Å) and 3 Nb (1 at 2.45 and 2 at 2.61 Å)"}, "shortest_distances_of_other_pairs_Å": {"Si–Si": 2.84, "Nb–Si": 3.17}, "lowest_mixture_of_other_formulas": [{"formula": "Fe13Si2", "space_group": "C2/m", "share_of_atoms": 0.429, "formation_energy_eV_per_atom": -0.133, "structure_is_by_analogy": true}, {"formula": "NbB", "space_group": "Cmcm", "share_of_atoms": 0.4, "formation_energy_eV_per_atom": -0.851, "structure_is_from": "the Materials Project"}, {"formula": "Fe3Si", "space_group": "Pm-3n", "share_of_atoms": 0.171, "formation_energy_eV_per_atom": -0.217, "structure_is_from": "our own calculations"}], "energy_above_that_mixture_meV_per_atom": 133}, "structure": {"cell": {"a": 8.602, "c": 2.84}, "sites": [["Nb", "4g", 0.1764, 0.6764, 0], ["Fe", "2c", 0, 0.5, 0.5], ["Fe", "8j", 0.0672, 0.2147, 0.5], ["Si", "2a", 0, 0, 0], ["B", "4g", 0.3779, 0.8779, 0]], "relaxed_in": "r²SCAN", "before_relaxation": {"source": "a calculated one from the Alexandria database", "space_group": "P4/mbm", "cell": {"a": 8.668, "c": 2.867}, "sites": [["Nb", "4g", 0.1765, 0.6765, 0], ["Fe", "2c", 0, 0.5, 0.5], ["Fe", "8j", 0.0664, 0.2147, 0.5], ["Si", "2a", 0, 0, 0], ["B", "4g", 0.378, 0.878, 0]]}}, "notes_on_the_results": {"notes": ["The formation energy is relative to bcc Nb, ferromagnetic bcc Fe, diamond Si and α-rhombohedral B.", "The Fe₃Si in the mixture lies 15 meV per atom below a measured form, which is in space group Fm-3m (COD 9015475).", "The relaxed crystal is itself among the listed phases, one from Alexandria.", "This is the lowest state found from 16 collinear starts. With the two compared states relaxed and with the full k-points, the best magnetic state is ferrimagnetic, with moments of up to 1.0 μB, and lies 6.3 meV per Fe higher."]}, "run_times": {"relaxation_and_ground_state": ["The learned potential PET-OMat, first guess at the structure, which DFT may not use (20 atoms): 8 s on 4 vCPUs (AMD EPYC).", "r²SCAN single point, 11 runs (20 atoms): from 14 s (144 k-points, light settings) to 35 s (144 k-points, spin-polarised, light settings) on 4 vCPUs (AMD EPYC), summing to 4.8 min.", "r²SCAN single point, 16 runs (spin-polarised): from 11 s (20 atoms, 126 k-points, light settings) to 46 s (20 atoms, 384 k-points) on 16 vCPUs (AMD EPYC), summing to 6.2 min.", "r²SCAN relaxation, 5 runs (20 atoms, 162 k-points, spin-polarised): from 26 s (6 steps) to 68 s (9 steps) on 16 vCPUs (AMD EPYC), summing to 3.4 min.", "r²SCAN single point with band energies (20 atoms, 224 k-points, bands at 133 k-points): 16 s on 16 vCPUs (AMD EPYC).", "Together these used 3.0 vCPU-hours."]}}